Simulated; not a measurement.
{"material": "Cu(001) on Ti-ended Ti₂AlN(0001) (211 MAX structure)", "family": "metal films on conducting carbides and nitrides", "design": {"metal": "Cu(001)", "substrate": "Ti2AlN(0001):Ti"}, "interface": "Cu(001) on Ti-ended Ti₂AlN(0001) (211 MAX structure)", "metal_structure": "fcc", "model": "A clean film on a clean face, at 0 K. It is strained to a common cell with at least six of its atoms to a layer, and never to a smaller one or a multiple of that, even where the two lattices match, so it usually meets the face at many different sites. The work of adhesion is the work to part them, or twice the metal's surface energy if that is less. The contact angle follows from it by the Young–Dupré equation.", "method": "r²SCAN+rVV10 with PAW at 450 eV, in the DFT code. The learned potential PET-MAD searched for the face's reconstruction and the film's placing, and DFT relaxed the lowest that it found, with the ceramic's lower half held and the film's outer layers rigid. There is no dipole correction. Each material's crystal and surface energy, and an insulator's band edges, were calculated once beforehand, and aren't among this design's timed runs.", "check_against_measurements": {"summary": "The work of adhesion was compared with published wetting, mostly read at second hand (Samsonov 1980, Xiao 1996, Nicholas 1998, Frage 2002, and others). Nearly all is of liquid drops, whose works were divided by 0.78, the median ratio of the liquids' measured tensions to the calculated surface energies. Only six pairs on these crystals were scored, too few for a verdict. Changes between Ag, Cu, Co and Ni on TiN were 0.89 J/m² off, against 1.68 for predicting none. The one change of substrate was 2.7 J/m² off, against a single doubtful angle for Co on ZrN, so the least change is supported only for a change of metal. On TiN and TiC, Ag, Cu, Co and Sn came out 0.5 to 1.2 J/m² too high. Pairs that reacted in the laboratory or were disputed were left out, though some are allowed here, such as Co on TiC. The angle was not scored, and the height is unchecked. Those six are all on the rock salt structure. Two that were found later, Cu on Mo₂C and Ag on Ti₂SnC, were missed by 0.1 and 0.2 J/m². The second was calculated to wet fully, so its value is just twice silver's surface energy. The other structures are unchecked, as are films of Sb, Bi and compounds.", "properties": {"work of adhesion": {"bar": "missed, with an error in a change of 1.30 J/m² where at most 0.45 was allowed, on 4 independent changes where 8 were needed", "least_change_taken_as_resolved": "1.5 J/m²"}}}, "warnings": ["This face's ending names its highest atoms, or an ionic crystal's highest cation, which needn't make up its whole outer plane."], "work_of_adhesion_J_per_m2": 4.04, "work_to_part_J_per_m2": 4.54, "work_to_part_before_sides_relax_J_per_m2": 4.61, "work_to_part_by_PET_MAD_J_per_m2": 4.27, "given_back_as_sides_relax_J_per_m2": {"film": 0.04, "ceramic": 0.02}, "contact_angle_degrees": 0, "metal_surface_energy_J_per_m2": 2.02, "ceramic_surface_energy_mean_of_both_faces_J_per_m2": 2.55, "first_layer_above_highest_ceramic_atom_angstrom": 2.12, "first_layer_to_nearest_ceramic_atom": {"Cu–Al": {"least_angstrom": 6.82, "mean_angstrom": 6.83, "film_atoms": 6, "film_atoms_near_the_least": 6, "near_means_within_angstrom": 0.35}, "Cu–Ti": {"least_angstrom": 2.52, "mean_angstrom": 2.55, "film_atoms": 6, "film_atoms_near_the_least": 6, "near_means_within_angstrom": 0.35}, "Cu–N": {"least_angstrom": 3.35, "mean_angstrom": 3.44, "film_atoms": 6, "film_atoms_near_the_least": 6, "near_means_within_angstrom": 0.35}}, "in_the_top_angstrom_of_a_cell_of_the_bare_face": "1 Ti", "area_angstrom2": 38.2, "film_principal_strains": [0.0218, -0.0167], "angle_as_laid_between_film_shortest_in_plane_bond_and_face_shortest_repeat_degrees": 0.0, "k_mesh": [5, 4, 1], "crystals": ["Ti₂AlN is indexed in P63/mmc, with a = 2.971 Å, c = 13.601 Å, as DFT relaxed it. It started from the Materials Project's entry mp-4978, which PET-MAD relaxed first."], "structure_relaxed_by_PET_MAD": {"cell_angstrom": [[-0.0, 5.146, 0.0], [-7.427, -2.573, 0.0], [0.0, 0.0, 29.878]], "elements": ["Al", "Al", "Al", "Al", "Al", "Ti", "Ti", "Ti", "Ti", "Ti", "N", "N", "N", "N", "N", "Ti", "Ti", "Ti", "Ti", "Ti", "Al", "Al", "Al", "Al", "Al", "Ti", "Ti", "Ti", "Ti", "Ti", "N", "N", "N", "N", "N", "Ti", "Ti", "Ti", "Ti", "Ti", "Cu", "Cu", "Cu", "Cu", "Cu", "Cu", "Cu", "Cu", "Cu", "Cu", "Cu", "Cu", "Cu", "Cu", "Cu", "Cu", "Cu", "Cu", "Cu", "Cu", "Cu", "Cu", "Cu", "Cu"], "positions_angstrom": [[-5.942, 1.715, 5.5], [-2.971, 1.715, 5.5], [-4.456, -0.858, 5.5], [-7.427, -0.858, 5.5], [-1.485, 4.288, 5.5], [-4.456, 0.858, 7.725], [-1.485, 0.858, 7.725], [-2.971, 3.43, 7.725], [-5.942, -1.715, 7.725], [0.0, 3.43, 7.725], [-5.942, -0.0, 8.906], [-2.971, -0.0, 8.906], [-4.456, 2.573, 8.906], [-7.427, 2.573, 8.906], [-1.485, 2.573, 8.906], [-5.942, 1.715, 10.068], [-2.971, 1.715, 10.068], [-4.456, -0.858, 10.068], [0.0, 1.715, 10.068], [-1.486, 4.288, 10.068], [-4.456, 0.859, 12.297], [-1.485, 0.858, 12.296], [-2.969, 3.434, 12.298], [-5.94, -1.714, 12.297], [-0.001, 3.434, 12.298], [-5.947, 1.716, 14.54], [-2.972, 1.715, 14.54], [-4.449, -0.857, 14.54], [0.003, 1.715, 14.54], [-1.484, 4.289, 14.542], [-5.953, -0.003, 15.678], [-2.978, 0.003, 15.697], [-4.445, 2.57, 15.678], [0.007, 5.149, 15.697], [-1.485, 2.567, 15.672], [-4.5, 0.848, 16.836], [-1.487, 0.844, 16.825], [-2.947, 3.423, 16.866], [-5.9, -1.726, 16.836], [-0.026, 3.424, 16.866], [-1.487, 4.626, 18.988], [-3.977, 4.65, 18.994], [-6.46, 4.699, 19.009], [-1.487, 7.301, 19.02], [-3.94, 2.126, 19.009], [-6.423, 2.077, 18.993], [-0.246, 3.397, 20.833], [-2.728, 3.398, 20.833], [-5.206, 3.39, 20.801], [-0.253, 5.958, 20.777], [-2.722, 5.958, 20.777], [-5.196, 5.963, 20.801], [-1.488, 4.679, 22.597], [-3.964, 4.679, 22.597], [-6.44, 4.679, 22.597], [-1.488, 7.252, 22.597], [-3.964, 2.106, 22.597], [-6.44, 2.106, 22.597], [-0.25, 3.393, 24.378], [-2.726, 3.393, 24.378], [-5.202, 3.393, 24.378], [-0.25, 5.966, 24.378], [-2.726, 5.966, 24.378], [-5.202, 5.966, 24.378]]}, "structure_relaxed_by_DFT": {"cell_angstrom": [[-0.0, 5.146, 0.0], [-7.427, -2.573, 0.0], [0.0, 0.0, 29.878]], "elements": ["Al", "Al", "Al", "Al", "Al", "Ti", "Ti", "Ti", "Ti", "Ti", "N", "N", "N", "N", "N", "Ti", "Ti", "Ti", "Ti", "Ti", "Al", "Al", "Al", "Al", "Al", "Ti", "Ti", "Ti", "Ti", "Ti", "N", "N", "N", "N", "N", "Ti", "Ti", "Ti", "Ti", "Ti", "Cu", "Cu", "Cu", "Cu", "Cu", "Cu", "Cu", "Cu", "Cu", "Cu", "Cu", "Cu", "Cu", "Cu", "Cu", "Cu", "Cu", "Cu", "Cu", "Cu", "Cu", "Cu", "Cu", "Cu"], "positions_angstrom": [[-5.942, 1.715, 5.5], [-2.971, 1.715, 5.5], [-4.456, -0.858, 5.5], [-7.427, -0.858, 5.5], [-1.485, 4.288, 5.5], [-4.456, 0.858, 7.725], [-1.485, 0.858, 7.725], [-2.971, 3.43, 7.725], [-5.942, -1.715, 7.725], [0.0, 3.43, 7.725], [-5.942, -0.0, 8.906], [-2.971, -0.0, 8.906], [-4.456, 2.573, 8.906], [-7.427, 2.573, 8.906], [-1.485, 2.573, 8.906], [-5.942, 1.715, 10.068], [-2.971, 1.715, 10.068], [-4.456, -0.858, 10.068], [0.0, 1.715, 10.068], [-1.486, 4.288, 10.068], [-4.457, 0.861, 12.298], [-1.484, 0.86, 12.297], [-2.968, 3.435, 12.298], [-5.939, -1.712, 12.298], [0.0, 3.435, 12.298], [-5.944, 1.725, 14.54], [-2.972, 1.722, 14.539], [-4.448, -0.848, 14.539], [0.007, 1.721, 14.539], [-1.483, 4.299, 14.539], [-5.951, 0.004, 15.695], [-2.977, 0.012, 15.714], [-4.442, 2.577, 15.695], [0.011, 5.157, 15.714], [-1.483, 2.574, 15.683], [-4.499, 0.853, 16.856], [-1.482, 0.85, 16.839], [-2.943, 3.432, 16.868], [-5.894, -1.719, 16.857], [-0.025, 3.432, 16.868], [-1.487, 4.609, 18.97], [-3.991, 4.635, 18.983], [-6.469, 4.69, 18.999], [-1.489, 7.284, 19.0], [-3.935, 2.118, 18.998], [-6.411, 2.062, 18.982], [-0.252, 3.385, 20.81], [-2.724, 3.386, 20.811], [-5.2, 3.378, 20.787], [-0.25, 5.944, 20.758], [-2.726, 5.944, 20.758], [-5.203, 5.949, 20.787], [-1.488, 4.667, 22.56], [-3.964, 4.667, 22.56], [-6.439, 4.667, 22.56], [-1.488, 7.24, 22.56], [-3.964, 2.094, 22.56], [-6.439, 2.094, 22.56], [-0.25, 3.38, 24.34], [-2.726, 3.38, 24.34], [-5.202, 3.38, 24.34], [-0.25, 5.953, 24.34], [-2.726, 5.953, 24.34], [-5.202, 5.953, 24.34]]}, "work_of_adhesion_is_capped": "The calculated work to part is larger than the metal's own work of cohesion, so the work of adhesion is the latter. The work to part is the interface's, and a margin of under about 0.1 J/m² doesn't settle which would break first.", "run_times": ["search of a film's placings with PET-MAD (64 atoms): 38 s on 16 vCPUs (AMD EPYC).", "r²SCAN+rVV10 relaxation of a slab, 5 runs (24 to 64 atoms): 20 to 199 s each on 16 vCPUs (AMD EPYC, Intel Xeon)."]}